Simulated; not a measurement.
{"formula": "C8H5BrO4", "space_group": "P-1", "property": "Bader charges", "method": {"name": "r²SCAN+rVV10, with Bader's analysis of the density", "program": "our DFT code", "known_error": "In our tests on over 100 crystals, our DFT code's and VASP's mean charges of an element differed by 0.01 e in the median, and by about 0.3 e at most, in perchlorates, where our DFT code's match a calculation with all the electrons."}, "notes": ["Sites are numbered by element in the order of the structure's list, and are given only where an element's atoms differ by 0.05 e or more.", "A Bader charge is not an oxidation state: in a salt it's usually smaller, and in an alloy it also counts how the atoms share the space.", "Our own script averages the atoms' charges, and gives any maximum of the density on a bond between two like atoms of a non-metal or metalloid to those atoms.", "The remaining notes are on the crystal's structure and ground state.", "In a crystal of molecules, the gap in r²SCAN+rVV10 was typically 35 to 45% narrower than by G₀W₀ in our tests."], "structure": {"cell": {"a": 4.721, "b": 7.284, "c": 11.918, "alpha": 79.39, "beta": 77.13, "gamma": 73.68}, "sites": [["C", "2i", 0.0394, 0.3138, 0.4], ["C", "2i", 0.0587, 0.154, 0.3348], ["C", "2i", 0.0763, 0.8282, 0.2397], ["C", "2i", 0.0975, 0.9922, 0.801], ["C", "2i", 0.0985, 0.8273, 0.7555], ["C", "2i", 0.2332, 0.9724, 0.3718], ["C", "2i", 0.2456, 0.8104, 0.3239], ["C", "2i", 0.2759, 0.9898, 0.8898], ["H", "2i", 0.0757, 0.7024, 0.2036], ["H", "2i", 0.2345, 0.3919, 0.5], ["H", "2i", 0.3226, 0.1421, 0.9967], ["H", "2i", 0.358, 0.9599, 0.4399], ["H", "2i", 0.3853, 0.6714, 0.3522], ["O", "2i", 0.1882, 0.1484, 0.9395], ["O", "2i", 0.1805, 0.5481, 0.5872], ["O", "2i", 0.2737, 0.2879, 0.4491], ["O", "2i", 0.4888, 0.856, 0.9126], ["Br", "2i", 0.2632, 0.5787, 0.8278]], "relaxed_in": "r²SCAN+rVV10", "starting_structure": "a measured one from the Crystallography Open Database"}, "values": {"mean_charges_e": {"C": 0.41, "H": 0.33, "O": -1.24, "Br": 0.02}, "charges_of_unlike_sites_e": {"C1": 1.67, "C2": 0.03, "C3": -0.03, "C4": 0.02, "C5": -0.04, "C6": -0.03, "C7": -0.01, "C8": 1.68, "H1": 0.12, "H2": 0.66, "H3": 0.66, "H4": 0.1, "H5": 0.1}, "mean_basin_volumes_Å3": {"C": 8.8, "H": 4.0, "O": 15.7, "Br": 34.0}}, "ground_state": {"method": "r²SCAN+rVV10", "program": "our DFT code", "energy_above_hull_meV_per_atom": 200, "magnetic_order": "none"}, "notes_on_the_results": {"notes": ["The remaining notes are on the crystal's structure and ground state.", "Its volume ends 5% smaller than in the measured structure from which it began. The calculation leaves out thermal and zero-point expansion."]}, "run_times": {"this_property": ["Our DFT code, r²SCAN+rVV10 single point with Bader charges (36 atoms, 112 k-points): 21 s on 16 vCPUs (AMD EPYC)."]}}